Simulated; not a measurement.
{"formula": "Lu5Sn3", "space_group": "P6_3/mcm", "property": "relaxed structure and ground state", "method": {"name": "vdW-DF2", "program": "VASP 6.6.1", "in_general": "The crystal is relaxed with density functional theory in VASP, a plane-wave PAW code, using vdW-DF2, a nonlocal van der Waals functional, with spin. DFT starts from a learned potential's guess (PET-MAD or PET-OMat) where that lies near the starting structure, and from the starting structure too where the guess goes far. A few collinear magnetic orders are tried wherever a moment survives, and the relaxation keeps the starting symmetry unless such an order lowers it. All this is at 0 K, for perfectly ordered crystals, without zero-point energy, spin–orbit coupling or a Hubbard U. VASP gives the energies, forces and stresses, and our own optimiser moves the atoms and the cell, with the stress corrected for the finite cutoff."}, "values": {"volume_Å3_per_atom": 28.21, "density_g_per_cm3": 9.06, "formation_energy_eV_per_atom": -0.46, "band_gap_eV": 0.0, "magnetic_order": "none"}, "structure": {"cell": {"a": 8.928, "c": 6.54}, "sites": [["Lu", "4d", "1/3", "2/3", 0], ["Lu", "6g", 0.2337, 0, 0.25], ["Sn", "6g", 0.6058, 0, 0.25]], "relaxed_in": "vdW-DF2", "starting_structure": "a calculated one from the Materials Project", "before_relaxation": {"space_group": "P6_3/mcm", "cell": {"a": 8.708, "c": 6.368}, "sites": [["Lu", "4d", "1/3", "2/3", 0], ["Lu", "6g", 0.2373, 0, 0.25], ["Sn", "6g", 0.6054, 0, 0.25]]}}, "notes_on_the_results": {"notes": ["Relaxed Lu₅Sn₃: space group P6_3/mcm, 16 atoms in the primitive cell, 28.21 Å³ per atom, 9.06 g/cm³", "Neighbours: Lu1 has 6 Sn at 3.19 Å and 8 Lu (2 at 3.27 and 6 at 3.87 Å). Lu2 has 5 Sn (2 at 3.07, 1 at 3.32 and 2 at 3.57 Å) and 10 Lu (2 at 3.61, 4 at 3.87 and 4 at 3.88 Å). Sn has 9 Lu at 3.07 to 3.57 Å. The shortest Sn–Sn distance is 3.78 Å.", "Formation energy: −0.460 eV per atom, from hcp Lu (space group P6_3/mmc) and grey Sn (space group Fd-3m).", "Magnetism: no moments. No lower state came from starting with parallel spins.", "Band gap (vdW-DF2): none, so it is a metal. The density of states at the Fermi level, averaged over about 0.1 eV, is 0.55 per eV per atom."]}, "run_times": {"this_calculation": ["VASP, vdW-DF2 single point, 4 runs (16 atoms): from 2.0 min (12 k-points, spin-polarised, light settings) to 5.1 min (80 k-points, spin-polarised, light settings) on 32 vCPUs, summing to 13 min.", "The learned potential PET-OMat, finite-difference Hessian to precondition DFT's relaxation (16 atoms): 9 s on 4 vCPUs (AMD EPYC).", "VASP, vdW-DF2 relaxation (16 atoms, 80 k-points, 4 steps): 11 min on 32 vCPUs (AMD EPYC).", "VASP, vdW-DF2 single point with band energies (16 atoms, 150 k-points, bands at 35 k-points): 8.7 min on 32 vCPUs (AMD EPYC).", "Together these used 18 vCPU-hours."]}}